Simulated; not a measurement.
{"series": "A molecule breaks one of a surface atom's bonds (the etchant: HF; the surface: Ge(111), with one H on each top Ge atom; the site: 1; the bond: to *Ge (a back bond); the atom's end groups: F₃; the atom's bonds to the solid: 1; the added atom: Si)", "what_changes": "the proton's relay", "about": "These values are gathered from the members' own records, and the series may have further members that aren't given here. A pair of members is compared in the methods that have both. The methods disagree on it if two put it in opposite orders, each by more than any stated margin, and it's otherwise too close to tell if one is within that margin. Signs are counted likewise. A percentage is null where the mean size is within the margin. Agreement between methods doesn't show that they're right.", "quantities": [{"quantity": "the barrier from the lowest earlier minimum on the surface to the saddle, in eV", "methods_and_checks": ["Plane-wave PAW DFT on slabs in VASP 6.6.1, with no zero-point terms. A learned potential proposed the structures, r²SCAN+rVV10 converged them, and any other method is a single point on those. Where 17 saddles from the same search were set against experiments, mostly for small molecules on silicon and metals, r²SCAN+rVV10's energy from the gas was off by 0.38 eV on average (70% of their mean size), and too low in 16. Against seven measured activation energies of eliminations from silanes, halodisilanes and germanes in the gas, r²SCAN+rVV10 with zero-point terms was off by 0.18 eV on average (8%), and missed our mark on the changes between like reactions (0.28 eV off, or about 100% of their mean size). On those molecules ωB97M-V (7%) and CCSD(T) (5%) met our marks. The highest step of one atom's removal didn't predict the measured activation energies of eight whole etches of Si and SiO₂, and missed our mark. Three of those, all by halogens or their atoms, had a stage for which no path to a stable product was found, and the other five were off by 0.8 eV on average (about 80%). These checks, and any counts of repeated searches, are from calculations in our DFT code, another code. The quickest 26 of 28 steps that were searched afresh in both codes had the same sort of outcome, though in one a search found only a part of the path. Their r²SCAN+rVV10 barriers and other energies differed by a mean 0.018 eV (under 2%), and by at most 0.05 eV but for two reaction energies (0.13 and 0.28 eV), whose searches probably found different products. The other 2 weren't compared. RPBE has no dispersion term, so can put a state that dispersion binds, as it does a large adsorbed molecule, far too high. The methods' agreement is therefore also counted without it. A value “on a cluster” is a hybrid's on the slab, corrected to the named method on a cluster that is cut from it, and so isn't independent of that hybrid's."], "members": [{"member": "H₂O", "note": "Its own record lists a doubt.", "r²SCAN+rVV10": 1.0, "HSE06-D3(BJ)": 1.26, "rev-vdW-DF2": 1.04, "RPBE": 1.4, "ωB97M-V on a cluster": 1.27}, {"member": "none", "r²SCAN+rVV10": 1.38, "HSE06-D3(BJ)": 1.59, "rev-vdW-DF2": 1.38, "RPBE": 1.54, "ωB97M-V on a cluster": 1.64}], "agreement": {"margin": 0.03, "all methods but RPBE and ωB97M-V on a cluster": {"on_each_member's_sign": {"agree": 2, "disagree": 0}, "on_each_pair's_order": {"agree": 1, "disagree": 0}}, "all methods": {"on_each_member's_sign": {"agree": 2, "disagree": 0}, "on_each_pair's_order": {"agree": 1, "disagree": 0}}, "HSE06-D3(BJ) against r²SCAN+rVV10": {"on_each_member's_sign": {"agree": 2, "disagree": 0}, "on_each_pair's_order": {"agree": 1, "disagree": 0}, "mean_difference": 0.235, "mean_absolute_difference_as_percent_of_the_mean_size": 19.7, "mean_absolute_difference_in_changes_between_members_as_percent_of_their_mean_size": 13.2}, "rev-vdW-DF2 against r²SCAN+rVV10": {"on_each_member's_sign": {"agree": 2, "disagree": 0}, "on_each_pair's_order": {"agree": 1, "disagree": 0}, "mean_difference": 0.02, "mean_absolute_difference_as_percent_of_the_mean_size": 1.7, "mean_absolute_difference_in_changes_between_members_as_percent_of_their_mean_size": 10.5}, "RPBE against r²SCAN+rVV10": {"on_each_member's_sign": {"agree": 2, "disagree": 0}, "on_each_pair's_order": {"agree": 1, "disagree": 0}, "mean_difference": 0.28, "mean_absolute_difference_as_percent_of_the_mean_size": 23.5, "mean_absolute_difference_in_changes_between_members_as_percent_of_their_mean_size": 63.2}, "ωB97M-V on a cluster against r²SCAN+rVV10": {"on_each_member's_sign": {"agree": 2, "disagree": 0}, "on_each_pair's_order": {"agree": 1, "disagree": 0}, "mean_difference": 0.265, "mean_absolute_difference_as_percent_of_the_mean_size": 22.3, "mean_absolute_difference_in_changes_between_members_as_percent_of_their_mean_size": 2.6}}}, {"quantity": "the largest rise on the whole way from the reactants to the products, any desorption included, in eV", "methods_and_checks": ["Plane-wave PAW DFT on slabs in VASP 6.6.1, with no zero-point terms. A learned potential proposed the structures, r²SCAN+rVV10 converged them, and any other method is a single point on those. Where 17 saddles from the same search were set against experiments, mostly for small molecules on silicon and metals, r²SCAN+rVV10's energy from the gas was off by 0.38 eV on average (70% of their mean size), and too low in 16. Against seven measured activation energies of eliminations from silanes, halodisilanes and germanes in the gas, r²SCAN+rVV10 with zero-point terms was off by 0.18 eV on average (8%), and missed our mark on the changes between like reactions (0.28 eV off, or about 100% of their mean size). On those molecules ωB97M-V (7%) and CCSD(T) (5%) met our marks. The highest step of one atom's removal didn't predict the measured activation energies of eight whole etches of Si and SiO₂, and missed our mark. Three of those, all by halogens or their atoms, had a stage for which no path to a stable product was found, and the other five were off by 0.8 eV on average (about 80%). These checks, and any counts of repeated searches, are from calculations in our DFT code, another code. The quickest 26 of 28 steps that were searched afresh in both codes had the same sort of outcome, though in one a search found only a part of the path. Their r²SCAN+rVV10 barriers and other energies differed by a mean 0.018 eV (under 2%), and by at most 0.05 eV but for two reaction energies (0.13 and 0.28 eV), whose searches probably found different products. The other 2 weren't compared. RPBE has no dispersion term, so can put a state that dispersion binds, as it does a large adsorbed molecule, far too high. The methods' agreement is therefore also counted without it. A value “on a cluster” is a hybrid's on the slab, corrected to the named method on a cluster that is cut from it, and so isn't independent of that hybrid's."], "members": [{"member": "H₂O", "note": "Its own record lists a doubt.", "r²SCAN+rVV10": 1.0, "HSE06-D3(BJ)": 1.26, "rev-vdW-DF2": 1.04, "RPBE": 1.4, "ωB97M-V on a cluster": 1.27}, {"member": "none", "r²SCAN+rVV10": 1.38, "HSE06-D3(BJ)": 1.59, "rev-vdW-DF2": 1.38, "RPBE": 1.54, "ωB97M-V on a cluster": 1.64}], "agreement": {"margin": 0.03, "all methods but RPBE and ωB97M-V on a cluster": {"on_each_member's_sign": {"agree": 2, "disagree": 0}, "on_each_pair's_order": {"agree": 1, "disagree": 0}}, "all methods": {"on_each_member's_sign": {"agree": 2, "disagree": 0}, "on_each_pair's_order": {"agree": 1, "disagree": 0}}, "HSE06-D3(BJ) against r²SCAN+rVV10": {"on_each_member's_sign": {"agree": 2, "disagree": 0}, "on_each_pair's_order": {"agree": 1, "disagree": 0}, "mean_difference": 0.235, "mean_absolute_difference_as_percent_of_the_mean_size": 19.7, "mean_absolute_difference_in_changes_between_members_as_percent_of_their_mean_size": 13.2}, "rev-vdW-DF2 against r²SCAN+rVV10": {"on_each_member's_sign": {"agree": 2, "disagree": 0}, "on_each_pair's_order": {"agree": 1, "disagree": 0}, "mean_difference": 0.02, "mean_absolute_difference_as_percent_of_the_mean_size": 1.7, "mean_absolute_difference_in_changes_between_members_as_percent_of_their_mean_size": 10.5}, "RPBE against r²SCAN+rVV10": {"on_each_member's_sign": {"agree": 2, "disagree": 0}, "on_each_pair's_order": {"agree": 1, "disagree": 0}, "mean_difference": 0.28, "mean_absolute_difference_as_percent_of_the_mean_size": 23.5, "mean_absolute_difference_in_changes_between_members_as_percent_of_their_mean_size": 63.2}, "ωB97M-V on a cluster against r²SCAN+rVV10": {"on_each_member's_sign": {"agree": 2, "disagree": 0}, "on_each_pair's_order": {"agree": 1, "disagree": 0}, "mean_difference": 0.265, "mean_absolute_difference_as_percent_of_the_mean_size": 22.3, "mean_absolute_difference_in_changes_between_members_as_percent_of_their_mean_size": 2.6}}}, {"quantity": "the saddle's energy from the gas, in eV", "methods_and_checks": ["Plane-wave PAW DFT on slabs in VASP 6.6.1, with no zero-point terms. A learned potential proposed the structures, r²SCAN+rVV10 converged them, and any other method is a single point on those. Where 17 saddles from the same search were set against experiments, mostly for small molecules on silicon and metals, r²SCAN+rVV10's energy from the gas was off by 0.38 eV on average (70% of their mean size), and too low in 16. Against seven measured activation energies of eliminations from silanes, halodisilanes and germanes in the gas, r²SCAN+rVV10 with zero-point terms was off by 0.18 eV on average (8%), and missed our mark on the changes between like reactions (0.28 eV off, or about 100% of their mean size). On those molecules ωB97M-V (7%) and CCSD(T) (5%) met our marks. The highest step of one atom's removal didn't predict the measured activation energies of eight whole etches of Si and SiO₂, and missed our mark. Three of those, all by halogens or their atoms, had a stage for which no path to a stable product was found, and the other five were off by 0.8 eV on average (about 80%). These checks, and any counts of repeated searches, are from calculations in our DFT code, another code. The quickest 26 of 28 steps that were searched afresh in both codes had the same sort of outcome, though in one a search found only a part of the path. Their r²SCAN+rVV10 barriers and other energies differed by a mean 0.018 eV (under 2%), and by at most 0.05 eV but for two reaction energies (0.13 and 0.28 eV), whose searches probably found different products. The other 2 weren't compared. RPBE has no dispersion term, so can put a state that dispersion binds, as it does a large adsorbed molecule, far too high. The methods' agreement is therefore also counted without it. A value “on a cluster” is a hybrid's on the slab, corrected to the named method on a cluster that is cut from it, and so isn't independent of that hybrid's."], "members": [{"member": "H₂O", "note": "Its own record lists a doubt.", "r²SCAN+rVV10": 0.14, "HSE06-D3(BJ)": 0.51, "rev-vdW-DF2": 0.29, "RPBE": 1.2, "ωB97M-V on a cluster": 0.56}, {"member": "none", "r²SCAN+rVV10": 1.13, "HSE06-D3(BJ)": 1.38, "rev-vdW-DF2": 1.19, "RPBE": 1.57, "ωB97M-V on a cluster": 1.44}], "agreement": {"margin": 0.03, "all methods but RPBE and ωB97M-V on a cluster": {"on_each_member's_sign": {"agree": 2, "disagree": 0}, "on_each_pair's_order": {"agree": 1, "disagree": 0}}, "all methods": {"on_each_member's_sign": {"agree": 2, "disagree": 0}, "on_each_pair's_order": {"agree": 1, "disagree": 0}}, "HSE06-D3(BJ) against r²SCAN+rVV10": {"on_each_member's_sign": {"agree": 2, "disagree": 0}, "on_each_pair's_order": {"agree": 1, "disagree": 0}, "mean_difference": 0.31, "mean_absolute_difference_as_percent_of_the_mean_size": 48.8, "mean_absolute_difference_in_changes_between_members_as_percent_of_their_mean_size": 12.1}, "rev-vdW-DF2 against r²SCAN+rVV10": {"on_each_member's_sign": {"agree": 2, "disagree": 0}, "on_each_pair's_order": {"agree": 1, "disagree": 0}, "mean_difference": 0.105, "mean_absolute_difference_as_percent_of_the_mean_size": 16.5, "mean_absolute_difference_in_changes_between_members_as_percent_of_their_mean_size": 9.1}, "RPBE against r²SCAN+rVV10": {"on_each_member's_sign": {"agree": 2, "disagree": 0}, "on_each_pair's_order": {"agree": 1, "disagree": 0}, "mean_difference": 0.75, "mean_absolute_difference_as_percent_of_the_mean_size": 118.1, "mean_absolute_difference_in_changes_between_members_as_percent_of_their_mean_size": 62.6}, "ωB97M-V on a cluster against r²SCAN+rVV10": {"on_each_member's_sign": {"agree": 2, "disagree": 0}, "on_each_pair's_order": {"agree": 1, "disagree": 0}, "mean_difference": 0.365, "mean_absolute_difference_as_percent_of_the_mean_size": 57.5, "mean_absolute_difference_in_changes_between_members_as_percent_of_their_mean_size": 11.1}}}, {"quantity": "the adsorption energy, in eV", "methods_and_checks": ["Plane-wave PAW DFT on slabs in VASP 6.6.1, with no zero-point terms. A learned potential proposed the structures, r²SCAN+rVV10 converged them, and any other method is a single point on those. Where 17 saddles from the same search were set against experiments, mostly for small molecules on silicon and metals, r²SCAN+rVV10's energy from the gas was off by 0.38 eV on average (70% of their mean size), and too low in 16. Against seven measured activation energies of eliminations from silanes, halodisilanes and germanes in the gas, r²SCAN+rVV10 with zero-point terms was off by 0.18 eV on average (8%), and missed our mark on the changes between like reactions (0.28 eV off, or about 100% of their mean size). On those molecules ωB97M-V (7%) and CCSD(T) (5%) met our marks. The highest step of one atom's removal didn't predict the measured activation energies of eight whole etches of Si and SiO₂, and missed our mark. Three of those, all by halogens or their atoms, had a stage for which no path to a stable product was found, and the other five were off by 0.8 eV on average (about 80%). These checks, and any counts of repeated searches, are from calculations in our DFT code, another code. The quickest 26 of 28 steps that were searched afresh in both codes had the same sort of outcome, though in one a search found only a part of the path. Their r²SCAN+rVV10 barriers and other energies differed by a mean 0.018 eV (under 2%), and by at most 0.05 eV but for two reaction energies (0.13 and 0.28 eV), whose searches probably found different products. The other 2 weren't compared. RPBE has no dispersion term, so can put a state that dispersion binds, as it does a large adsorbed molecule, far too high. The methods' agreement is therefore also counted without it. A value “on a cluster” is a hybrid's on the slab, corrected to the named method on a cluster that is cut from it, and so isn't independent of that hybrid's."], "members": [{"member": "H₂O", "note": "Its own record lists a doubt.", "r²SCAN+rVV10": -0.86, "HSE06-D3(BJ)": -0.75, "rev-vdW-DF2": -0.75, "RPBE": -0.2, "ωB97M-V on a cluster": -0.71}, {"member": "none", "r²SCAN+rVV10": -0.25, "HSE06-D3(BJ)": -0.21, "rev-vdW-DF2": -0.2, "RPBE": 0.03, "ωB97M-V on a cluster": -0.21}], "agreement": {"margin": 0.03, "all methods but RPBE and ωB97M-V on a cluster": {"on_each_member's_sign": {"agree": 2, "disagree": 0}, "on_each_pair's_order": {"agree": 1, "disagree": 0}}, "all methods": {"on_each_member's_sign": {"agree": 1, "disagree": 0, "too_close_to_tell": 1}, "on_each_pair's_order": {"agree": 1, "disagree": 0}}, "HSE06-D3(BJ) against r²SCAN+rVV10": {"on_each_member's_sign": {"agree": 2, "disagree": 0}, "on_each_pair's_order": {"agree": 1, "disagree": 0}, "mean_difference": 0.075, "mean_absolute_difference_as_percent_of_the_mean_size": 13.5, "mean_absolute_difference_in_changes_between_members_as_percent_of_their_mean_size": 11.5}, "rev-vdW-DF2 against r²SCAN+rVV10": {"on_each_member's_sign": {"agree": 2, "disagree": 0}, "on_each_pair's_order": {"agree": 1, "disagree": 0}, "mean_difference": 0.08, "mean_absolute_difference_as_percent_of_the_mean_size": 14.4, "mean_absolute_difference_in_changes_between_members_as_percent_of_their_mean_size": 9.8}, "RPBE against r²SCAN+rVV10": {"on_each_member's_sign": {"agree": 1, "disagree": 0, "too_close_to_tell": 1}, "on_each_pair's_order": {"agree": 1, "disagree": 0}, "mean_difference": 0.47, "mean_absolute_difference_as_percent_of_the_mean_size": 84.7, "mean_absolute_difference_in_changes_between_members_as_percent_of_their_mean_size": 62.3}, "ωB97M-V on a cluster against r²SCAN+rVV10": {"on_each_member's_sign": {"agree": 2, "disagree": 0}, "on_each_pair's_order": {"agree": 1, "disagree": 0}, "mean_difference": 0.095, "mean_absolute_difference_as_percent_of_the_mean_size": 17.1, "mean_absolute_difference_in_changes_between_members_as_percent_of_their_mean_size": 18.0}}}, {"quantity": "the reaction energy, in eV", "methods_and_checks": ["Plane-wave PAW DFT on slabs in VASP 6.6.1, with no zero-point terms. A learned potential proposed the structures, r²SCAN+rVV10 converged them, and any other method is a single point on those. Where 17 saddles from the same search were set against experiments, mostly for small molecules on silicon and metals, r²SCAN+rVV10's energy from the gas was off by 0.38 eV on average (70% of their mean size), and too low in 16. Against seven measured activation energies of eliminations from silanes, halodisilanes and germanes in the gas, r²SCAN+rVV10 with zero-point terms was off by 0.18 eV on average (8%), and missed our mark on the changes between like reactions (0.28 eV off, or about 100% of their mean size). On those molecules ωB97M-V (7%) and CCSD(T) (5%) met our marks. The highest step of one atom's removal didn't predict the measured activation energies of eight whole etches of Si and SiO₂, and missed our mark. Three of those, all by halogens or their atoms, had a stage for which no path to a stable product was found, and the other five were off by 0.8 eV on average (about 80%). These checks, and any counts of repeated searches, are from calculations in our DFT code, another code. The quickest 26 of 28 steps that were searched afresh in both codes had the same sort of outcome, though in one a search found only a part of the path. Their r²SCAN+rVV10 barriers and other energies differed by a mean 0.018 eV (under 2%), and by at most 0.05 eV but for two reaction energies (0.13 and 0.28 eV), whose searches probably found different products. The other 2 weren't compared. RPBE has no dispersion term, so can put a state that dispersion binds, as it does a large adsorbed molecule, far too high. The methods' agreement is therefore also counted without it. A value “on a cluster” is a hybrid's on the slab, corrected to the named method on a cluster that is cut from it, and so isn't independent of that hybrid's. A relay comes back unchanged, so it can't change this energy. Any differences here only show which forms of the surface and the product each case's search found."], "members": [{"member": "H₂O", "note": "Its own record lists a doubt.", "r²SCAN+rVV10": -1.12, "HSE06-D3(BJ)": -0.87, "rev-vdW-DF2": -0.92, "RPBE": -1.13, "ωB97M-V on a cluster": -1.04}, {"member": "none", "r²SCAN+rVV10": -1.13, "HSE06-D3(BJ)": -0.87, "rev-vdW-DF2": -0.93, "RPBE": -1.13, "ωB97M-V on a cluster": -1.04}], "agreement": {"margin": 0.03, "all methods but RPBE and ωB97M-V on a cluster": {"on_each_member's_sign": {"agree": 2, "disagree": 0}, "on_each_pair's_order": {"agree": 0, "disagree": 0, "too_close_to_tell": 1}}, "all methods": {"on_each_member's_sign": {"agree": 2, "disagree": 0}, "on_each_pair's_order": {"agree": 0, "disagree": 0, "too_close_to_tell": 1}}, "HSE06-D3(BJ) against r²SCAN+rVV10": {"on_each_member's_sign": {"agree": 2, "disagree": 0}, "on_each_pair's_order": {"agree": 0, "disagree": 0, "too_close_to_tell": 1}, "mean_difference": 0.255, "mean_absolute_difference_as_percent_of_the_mean_size": 22.7, "mean_absolute_difference_in_changes_between_members_as_percent_of_their_mean_size": null}, "rev-vdW-DF2 against r²SCAN+rVV10": {"on_each_member's_sign": {"agree": 2, "disagree": 0}, "on_each_pair's_order": {"agree": 0, "disagree": 0, "too_close_to_tell": 1}, "mean_difference": 0.2, "mean_absolute_difference_as_percent_of_the_mean_size": 17.8, "mean_absolute_difference_in_changes_between_members_as_percent_of_their_mean_size": null}, "RPBE against r²SCAN+rVV10": {"on_each_member's_sign": {"agree": 2, "disagree": 0}, "on_each_pair's_order": {"agree": 0, "disagree": 0, "too_close_to_tell": 1}, "mean_difference": -0.005, "mean_absolute_difference_as_percent_of_the_mean_size": 0.4, "mean_absolute_difference_in_changes_between_members_as_percent_of_their_mean_size": null}, "ωB97M-V on a cluster against r²SCAN+rVV10": {"on_each_member's_sign": {"agree": 2, "disagree": 0}, "on_each_pair's_order": {"agree": 0, "disagree": 0, "too_close_to_tell": 1}, "mean_difference": 0.085, "mean_absolute_difference_as_percent_of_the_mean_size": 7.6, "mean_absolute_difference_in_changes_between_members_as_percent_of_their_mean_size": null}}}]}